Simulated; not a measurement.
{"formula": "Pd3Te8", "space_group": "R-3", "property": "Bader charges", "method": {"name": "r²SCAN+rVV10, with Bader's analysis of the density", "program": "our DFT code", "known_error": "In our tests on over 100 crystals, our DFT code's and VASP's mean charges of an element differed by 0.01 e in the median, and by about 0.3 e at most, in perchlorates, where our DFT code's match a calculation with all the electrons."}, "notes": ["Sites are numbered by element in the order of the structure's list, and are given only where an element's atoms differ by 0.05 e or more.", "A Bader charge is not an oxidation state: in a salt it's usually smaller, and in an alloy it also counts how the atoms share the space.", "Our own script averages the atoms' charges, and gives any maximum of the density on a bond between two like atoms of a non-metal or metalloid to those atoms.", "Electrons between the atoms, as in an electride, count as an atom's unless the density has a maximum there.", "The values leave out spin–orbit coupling."], "values": {"mean_charges_e": {"Pd": -0.16, "Te": 0.06}, "charges_of_unlike_sites_e": {"Te1": 0.14, "Te2": 0.03}, "mean_basin_volumes_Å3": {"Pd": 18.6, "Te": 27.6}}, "structure": {"cell": {"a": 9.449, "c": 10.738}, "sites": [["Pd", "9d", 0.5, 0, 0.5], ["Te", "6c", 0, 0, 0.1312], ["Te", "18f", -0.0012, 0.2416, 0.6009]], "relaxed_in": "r²SCAN+rVV10", "starting_structure": "a calculated one, made by putting other elements into a structure from the Materials Project or the Crystallography Open Database and relaxing it with the learned potential PET-OMat"}, "ground_state": {"method": "r²SCAN+rVV10", "program": "our DFT code", "energy_above_hull_meV_per_atom": 33, "magnetic_order": "none"}, "run_times": {"this_property": ["Our DFT code, r²SCAN+rVV10 single point with Bader charges (11 atoms, 324 k-points): 14 s on 16 vCPUs (AMD EPYC)."]}}